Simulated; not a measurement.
{"formula": "TeSeO4", "space_group": "Cc", "property": "vacancy", "of": {"defect": "Te vacancy", "charge": 0}, "method": {"name": "r²SCAN supercell, relaxed in a fixed cell", "program": "dft", "known_error": "In 25 pure metals the vacancy's energy was 0.3 eV from the measured one on average and up to 1.1 eV off, and five vacancies other than O's in compounds with a gap were 0.2 to 1.1 eV too low; no alloy or metallic compound was checked, and of magnetic compounds only two oxides, whose O vacancies were 0.3 and 0.9 eV too high."}, "notes": ["Only the neutral defect was calculated, though in a crystal with a gap a charged one may cost less.", "The values leave out spin–orbit coupling.", "The remaining notes are on the crystal's structure and ground state.", "The gap in r²SCAN is typically 20 to 30% too narrow, by our tests.", "With spin–orbit coupling a gap in r²SCAN is usually too narrow, so it needn't be nearer the real one than the gap without."], "structure": {"cell": {"a": 8.078, "b": 12.558, "c": 4.462, "beta": 123.4}, "sites": [["Te", "4a", 0, 0.1107, 0], ["Se", "4a", 0.0014, 0.3777, 0.2583], ["O", "4a", 0.1881, 0.3902, 0.1809], ["O", "4a", 0.3146, 0.1068, 0.3123], ["O", "4a", 0.498, 0.4528, 0.885], ["O", "4a", 0.4988, 0.2544, 0.8238]], "relaxed_in": "r²SCAN", "starting_structure": "a measured one from the Crystallography Open Database"}, "values": {"formation_energy_with_its_atom_put_in_its_element_eV": null, "element_as": null, "change_of_net_moment_muB": null}, "ground_state": {"method": "r²SCAN", "program": "dft", "energy_above_hull_meV_per_atom": 0, "magnetic_order": "none"}, "notes_on_the_results": {"notes": ["Its energy isn't settled. Of the 44 atoms over 5.3 Å away, it moves 10 by more than the 0.5 Å that is allowed. The largest such move is O's 1.93 Å, so the supercell may be too small for it, or the crystal unstable. With the atom put back, the supercell doesn't return to the crystal's state, but stays 0.88 eV above it. In a supercell of 84 atoms that repeats every 11.2 Å, the calculation gave 5.18 eV for the vacancy on Te, against trigonal Te (space group P3_121). Relaxed again without the vacancy, the supercell stays 0.88 eV above the undistorted crystal, so the vacancy is set against the undistorted one, with only 0.05 eV taken off for that. A lone vacancy's energy in this crystal may be very different, so nothing here counts as a value. A learned potential (PET-OMat) gave DFT its first guess. 12 further starting structures for DFT had a new bond or two between the vacancy's anions. Those gave no clearly lower form.", "The remaining notes are on the crystal's structure and ground state.", "The crystal's structure is within 0.1 Å of space group Ima2.", "The crystal's relaxation began in space group P1 with 12 atoms in the primitive cell, and ended within 0.03 Å of the higher symmetry of space group Cc."]}, "run_times": {"this_property": ["The learned potential PET-OMat, relaxations of a supercell with a vacancy (83 atoms, 2 defect positions): 6.5 min on 16 vCPUs (AMD EPYC).", "r²SCAN relaxation in a fixed cell, 19 runs (8 k-points): from 2.1 min (83 atoms, 16 steps) to 4.7 min (83 atoms, 34 steps) on 16 vCPUs, summing to 56 min.", "r²SCAN single point, 43 runs: from 33 s (83 atoms, 8 k-points) to 97 s (83 atoms, 8 k-points, spin-polarised) on 16 vCPUs, summing to 44 min.", "r²SCAN single point, 2 runs (12 atoms): 8 s (56 k-points) and 15 s (84 k-points) on 4 vCPUs (AMD EPYC).", "Together these used 29 vCPU-hours.", "Its runs, timed or not, include those on the perfect crystal, but not any shared ones behind its element's energy."]}}